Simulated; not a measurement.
{"material": "amorphous Bi₆₀Ba₄₀ oxide", "family": "optical oxide films and glasses", "design": {"base": "Bi", "second": "Ba", "second_percent": 40, "third": null, "third_percent": 0, "fourth": null, "fourth_percent": 0}, "nominal_atomic_percent": {"Ba": 17.39, "Bi": 26.09, "O": 56.52}, "method": "One cell of this glass, which learned potentials quenched from the melt and DFT then relaxed. One cell's values scatter about the glass's. Springs kept the hot anions from pairing. So fast a quench leaves more disorder than a real glass has, and the composition may really crystallise or unmix. VASP then calculated the cells in r²SCAN+rVV10 at one k-point, without spin. A cell counts as relaxed if no force is over 0.15 eV/Å. A learned potential proposes how the ions follow a strain or a field, and directions in which it slides are pinned. That can leave one cell's modulus a fifth too high. The moduli are Voigt's averages, an upper bound. Neighbours are counted within 1.32 times the cation's usual distance to its three nearest anions, and their means are over the cations. The mean bond length averages each kind of bond's median. The formation energy is from the elements' crystals and molecules, whose runs had their own cutoff and k-meshes, with no correction. The electrons' responses are plain r²SCAN's. ε∞ and the Born charges are from our DFT code, by perturbation theory on a 3×3×3 mesh, and the ions' part of κ from its r²SCAN+rVV10 forces at one k-point. For the charges and the ions' part, our DFT code first relaxed each cell's atoms and volume again, in r²SCAN+rVV10. ε∞, the other values and any relaxed structure shown are of the cells as VASP had relaxed them. The spectrum is VASP's, of independent electrons on a 2×2×2 mesh, with the empty bands raised by HSE06's shift. Tauc's line is fitted where α is 30,000 to 200,000 per cm, and no gap is given where it ends well below the cells' lowest transitions. The index is at 633 nm, from our DFT code's ε∞, with that spectrum's dispersion.", "check_against_measurements": {"summary": "Against measurements on dense films and bulk glasses of oxides and oxynitrides, this method's mean error, and its root-mean-square error in a change, were: density 1% low and 5% (45 cases); Young's modulus 18% low and 21% (29 cases); index 1% high and 3% (34 cases); dielectric constant κ 3% low and 37% (76 cases); Tauc gap 13% low and 23% (31 cases, and 1 with no value). Over amorphous materials of all sorts, they were 1% high and 2% for 50 bond lengths, and 1% high and 13% for 53 coordination numbers. No formation energy or thermal conductivity was compared. Those cases had ε∞, the Born charges and the forces from VASP, so the index and κ with our DFT code's haven't been compared with measurements.", "properties": {"density": {"bar": "met", "least_change_taken_as_resolved": "12%"}, "Young's modulus": {"bar": "missed, with an error in a change of 21% (23% among films), against a bar of 11% and 64% for predicting no change", "least_change_taken_as_resolved": "26%"}, "refractive index": {"bar": "missed, with an error in a change of 4.1% among films, against a bar of 3.5% and 19% for predicting no change", "least_change_taken_as_resolved": "7%"}, "dielectric constant κ": {"bar": "missed, with an error in a change of 37% (45% among films), against a bar of 15% and 90% for predicting no change", "least_change_taken_as_resolved": "57%"}, "Tauc gap": {"bar": "missed, with an error in a change of 23%, against a bar of 9% and 39% for predicting no change", "least_change_taken_as_resolved": "26%"}, "mean bond length": {"bar": "missed, with an error in a change of 2.7% among films, against a bar of 2% and 22% for predicting no change", "least_change_taken_as_resolved": "4%"}, "mean coordination number": {"bar": "missed, with an error in a change of 13% (15% among films), against a bar of 10% and 69% for predicting no change", "least_change_taken_as_resolved": "17%"}}}, "atoms_in_the_cell": {"Ba": 17, "Bi": 26, "O": 56}, "density_g_per_cm3": 7.197, "youngs_modulus_gpa": null, "mean_coordination": 5.093, "mean_bond_length_angstrom": 2.48, "formation_energy_ev_per_atom": -1.893, "static_dielectric_constant": 17.873, "refractive_index": 2.207, "tauc_gap_ev": 3.169, "bulk_modulus_gpa": null, "shear_modulus_gpa": null, "electronic_dielectric_constant": 4.524, "hse06_gap_between_levels_at_gamma_ev": 3.126, "failures": [], "structure_from_the_learned_potential": {"cubic_cell_side_angstrom": 12.998, "positions_angstrom": {"Ba": [[3.693, 2.579, 10.946], [7.043, 12.195, 8.601], [8.158, 3.846, 2.335], [9.495, 0.217, 1.846], [2.173, 7.027, 11.95], [7.169, 5.763, 11.671], [0.294, 2.536, 7.834], [3.752, 3.548, 5.014], [12.772, 11.266, 8.64], [1.074, 6.274, 3.352], [0.15, 9.877, 4.582], [4.071, 9.439, 1.942], [2.743, 11.596, 11.721], [0.451, 6.853, 7.311], [9.69, 3.302, 6.071], [10.291, 12.819, 5.677], [7.504, 1.994, 12.028]], "Bi": [[6.393, 11.75, 12.902], [12.741, 10.3, 0.801], [9.987, 5.249, 8.931], [9.653, 9.439, 7.018], [10.133, 1.206, 9.177], [6.692, 3.131, 8.406], [4.9, 4.827, 1.377], [3.801, 7.373, 5.479], [7.785, 8.066, 1.346], [6.848, 5.803, 5.981], [1.408, 12.696, 2.387], [10.113, 11.211, 11.282], [7.565, 10.298, 4.491], [11.993, 8.129, 10.995], [1.627, 3.593, 1.115], [5.066, 1.351, 1.831], [4.026, 5.798, 9.227], [10.579, 6.517, 4.831], [11.998, 2.728, 3.582], [11.184, 7.053, 1.048], [3.535, 0.704, 7.557], [4.023, 11.725, 4.765], [2.96, 9.406, 8.189], [5.413, 8.938, 10.988], [10.589, 4.022, 12.266], [12.944, 1.15, 11.651]], "O": [[11.506, 4.791, 3.834], [11.916, 12.376, 11.07], [11.016, 9.762, 9.954], [7.124, 1.248, 1.633], [5.103, 5.946, 4.646], [9.656, 2.529, 0.336], [5.906, 3.997, 6.661], [10.798, 5.851, 6.843], [5.87, 11.21, 10.943], [2.816, 2.563, 7.325], [12.765, 8.601, 1.98], [8.923, 11.56, 3.692], [12.417, 7.457, 5.056], [5.153, 0.504, 12.674], [5.238, 1.25, 8.629], [8.249, 12.507, 12.398], [8.962, 8.764, 5.096], [3.59, 3.033, 0.605], [11.681, 0.532, 8.012], [5.566, 4.178, 9.834], [12.159, 2.298, 5.564], [8.198, 4.848, 7.976], [1.997, 11.784, 4.366], [1.772, 10.833, 1.347], [1.102, 0.239, 0.069], [2.431, 7.616, 9.164], [12.447, 6.386, 12.566], [9.621, 5.522, 0.338], [9.08, 4.104, 10.762], [6.791, 6.288, 1.425], [6.216, 3.889, 0.043], [4.285, 0.693, 5.53], [2.92, 8.15, 3.808], [4.788, 6.739, 10.961], [10.946, 3.478, 8.51], [9.367, 12.109, 9.574], [1.773, 3.612, 3.166], [1.435, 1.139, 10.233], [8.285, 10.984, 6.7], [8.19, 4.95, 4.73], [11.282, 10.542, 6.42], [2.168, 5.567, 1.03], [2.225, 10.842, 9.417], [2.318, 5.962, 5.765], [6.914, 8.551, 12.431], [0.487, 9.271, 11.93], [6.669, 9.244, 2.624], [2.6, 4.834, 10.306], [5.45, 3.394, 2.816], [10.645, 8.503, 12.581], [12.491, 11.974, 2.698], [1.253, 9.307, 7.029], [4.531, 11.974, 2.805], [9.987, 2.034, 3.693], [3.917, 9.273, 12.343], [8.799, 1.198, 7.583]]}}, "structure_relaxed_by_dft": {"cubic_cell_side_angstrom": 12.597, "positions_angstrom": {"Ba": [[3.486, 2.221, 10.761], [6.674, 12.002, 8.036], [7.833, 3.242, 2.522], [9.844, 0.143, 1.618], [2.868, 7.046, 11.784], [6.645, 5.44, 11.113], [0.336, 2.692, 7.578], [3.246, 3.375, 4.916], [12.345, 11.063, 8.46], [0.76, 6.11, 3.116], [0.297, 9.636, 4.241], [4.027, 9.122, 1.869], [2.861, 11.399, 11.289], [12.487, 7.042, 7.022], [9.427, 3.249, 5.879], [10.501, 12.405, 5.197], [7.317, 1.978, 11.654]], "Bi": [[6.596, 11.411, 0.121], [12.465, 9.998, 0.556], [9.29, 5.18, 8.678], [9.294, 9.397, 6.955], [9.752, 1.284, 8.96], [5.942, 3.022, 7.717], [4.604, 4.579, 1.75], [3.367, 7.203, 5.336], [7.093, 7.304, 1.311], [6.451, 5.944, 5.699], [1.5, 12.55, 2.403], [9.372, 10.665, 10.758], [7.515, 10.182, 4.124], [12.297, 7.646, 10.568], [1.499, 3.68, 0.755], [4.851, 0.998, 1.933], [3.484, 5.306, 8.878], [9.815, 6.521, 4.511], [11.655, 2.763, 3.263], [10.599, 7.084, 1.136], [2.992, 0.361, 7.669], [3.912, 10.984, 4.906], [2.949, 8.868, 8.219], [5.931, 8.817, 10.434], [10.322, 4.159, 11.925], [12.343, 1.032, 11.267]], "O": [[10.833, 4.642, 3.755], [11.411, 11.723, 10.998], [11.437, 8.709, 9.054], [6.952, 0.694, 1.501], [4.89, 6.095, 4.175], [9.496, 2.621, 0.462], [5.079, 4.503, 6.475], [9.952, 5.959, 6.571], [6.926, 10.744, 10.532], [3.094, 2.482, 7.443], [12.471, 8.33, 1.822], [9.161, 10.939, 3.22], [11.71, 7.399, 4.686], [5.139, 0.214, 12.087], [4.409, 0.35, 9.153], [8.532, 12.224, 11.994], [8.548, 8.495, 5.1], [3.479, 2.893, 0.734], [11.204, 0.792, 7.578], [5.172, 3.834, 9.504], [12.151, 2.37, 5.23], [7.54, 4.546, 7.66], [2.043, 11.774, 4.497], [1.832, 10.636, 1.464], [1.159, 0.517, 0.095], [1.774, 7.369, 9.17], [11.901, 5.515, 0.686], [9.112, 5.705, 0.068], [8.646, 3.885, 10.4], [5.135, 6.717, 0.787], [6.173, 3.868, 0.438], [4.592, 12.487, 6.224], [2.538, 8.112, 3.677], [4.663, 6.728, 9.921], [10.582, 3.59, 8.276], [9.292, 11.62, 8.899], [1.375, 3.46, 2.845], [1.159, 0.932, 9.732], [8.238, 11.05, 6.162], [7.7, 4.786, 4.564], [11.132, 10.056, 6.297], [2.513, 5.467, 1.118], [2.243, 10.642, 8.958], [1.953, 5.678, 5.528], [7.265, 8.052, 11.899], [0.998, 9.093, 11.557], [6.616, 9.075, 2.268], [2.487, 4.624, 10.558], [5.227, 2.654, 3.216], [10.873, 8.396, 12.068], [12.143, 12.042, 2.862], [1.709, 8.88, 6.532], [4.727, 11.578, 3.069], [9.664, 1.778, 3.683], [4.447, 9.404, 11.755], [8.111, 1.552, 7.715]]}}, "notes_on_the_results": {"why_null": "Values of youngs_modulus_gpa, bulk_modulus_gpa and shear_modulus_gpa that aren't known to be sound are left out."}, "run_times": ["r²SCAN response to a field in our DFT code, 8 runs (99 to 101 atoms): 43 to 54 s each on one H100.", "r²SCAN+rVV10 relaxation in our DFT code, 4 runs (99 to 101 atoms): 212 to 401 s each on 8 vCPUs (AMD EPYC, Intel Xeon).", "r²SCAN+rVV10 force constants in our DFT code, along moves proposed by the learned potential PET-MAD-S 1.6, 4 runs (99 to 101 atoms): 157 to 216 s each on 8 vCPUs (AMD EPYC)."]}